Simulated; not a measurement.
{"material": "HfO2 with Mg on 3.12% of the cation sites and compensating vacancies on 1.56% of the O sites, as a (001) film at -1% biaxial strain", "series": ["Fluorite oxides with 1 Mg on cation sites and 1 anion vacancy, in a cell of 32 formula units, as a (001) film at -1% strain: the host changes", "HfO2 with 1 X on cation sites and 1 anion vacancy, in a cell of 32 formula units, as a (001) film at -1% strain: the element X changes", "HfO2 with 1 Mg on cation sites and 1 anion vacancy, in a cell of 32 formula units, as a (001) film: the strain changes"], "method": "Plane-wave PAW DFT in our DFT code, with static nuclei, in a neutral periodic cell of 32 formula units, Hf31MgO63. Structures were searched with the learned potential PET-MAD, which also proposed the steps, and relaxed on r²SCAN+rVV10's forces at the k-point (¼, ¼, ¼). Values in r²SCAN, PBEsol and LDA are each relaxed again in that functional, on its own lattice, and HSE06's are single points on the r²SCAN+rVV10 structures. Energies, gaps and charges are taken on four k-points that include Γ, after a search for lower electronic states, which also tries spin in the main method, and in the others if the gap is narrow. A gap is between the last filled and the first empty level there, a defect's included. The smooth cutoff is centred at 570 eV, or 510 eV in HSE06. The film is a bulk cell with no surfaces, whose plane is held at this strain from the same composition's stress-free polar phase (positive is tensile). It can stretch and shear out of that plane. The polar phase's long axis is a, its polar and spacer layers alternate along b, and its polar axis is c. Space groups are those of the pure oxides. Each phase was tested for a plateau by relaxing its atoms further, towards 0.001 eV/Å, and then its cell if they moved, and any fall of over 0.5 meV per formula unit was kept. The cations are in one fixed quasi-random arrangement. Coordinations are Hoppe's effective ones, with their weighted bond lengths. PET-MAD tried each compensating vacancy or guest anion on each site in turn, separately in each stress-free phase. The search for the tetragonal phase leans against forms in which Hf and Zr lose their eighth bond, and of two searches for a sevenfold phase, one that keeps it whole is preferred to one that half collapses. Each rival phase is clamped to the same plane, in the lowest of the orientations that fit it best. The polar phase has the film's named orientation, and is listed again in its own lowest one, which is the fair match for its rivals. Lattices are in the first one's axes. The orientations that are tried follow the pure phase's shape and symmetry, so with dopants or vacancies an untried one can lie lower. The other methods keep the main one's orientations, which needn't be their lowest, as the functionals differ in how far they favour a denser one. A phase that wasn't found may last in an orientation that fits less well. Two cells' levels are lined up by the mean electrostatic potential at their O atoms. There is no vibrational, surface or interface energy.", "known_errors": ["The checks against measurements give mean differences, for r²SCAN+rVV10 unless another method is named. Our marks were set beforehand. A value's is in brackets, and changes between compositions or stresses have to be within 50% of their size, with 80% going the right way.", "The polar phase's lattice constants, against measured ones of HfO2 with Ce, Y or Zr and of ZrO2: 0.6% off on 16 values (mark 1%). This met our marks.", "The HSE06 gap, against a film of Hf0.5Zr0.5O2: 6% too high on 1 value (mark 10%). This met our marks.", "The tetragonal phase's energy over the monoclinic's at 0 K, against the heats of that change in hot HfO2 and ZrO2: 28% too high on 2 values (mark 30%); the change is 98% off. This missed our marks.", "Whether the dopants with which one lab found a high remanent polarisation (Y, La, Sr, Ba, Nd, Sm and Er) favour polar over monoclinic HfO2, at 6.25%, more than those with a low one (Al, Ga, In, Mg, Co and Ni): 42 of 42 pairs go the right way. This met our marks. The order within either group wasn't tested.", "Which way HfO2's phases move with more Y, Sr, Ba, Mg or Ce, against experiment: 5 of 6 go the right way. This met our marks. The wrong one is Mg's.", "Other dopants weren't checked, nor the effects of vacancies or strain.", "VASP's r²SCAN+rVV10 differs by 6% on 23 energies (of 36 meV per formula unit on average).", "In undoped crystals, on 33 energies (of 47 meV per formula unit on average), the differences from the RPA are 6% for r²SCAN+rVV10, 33% for r²SCAN, 13% for PBEsol, 35% for LDA and 50% for HSE06.", "A doped cell's stress-free phases are searched twice, the second time harder. So a lower form may remain.", "Another quasi-random arrangement of the dopants changed 84 energies between phases by 24% on average, and 28 meV per formula unit at most."], "doubts": ["Some of these results are doubtful; see the notes after them."], "energy_over_the_polar_phase_meV_per_formula_unit": {"monoclinic (P2₁/c)": {"r²SCAN+rVV10": -35.7, "r²SCAN": -50.5, "PBEsol": -49.8, "LDA": -39.4, "HSE06": -54.8, "methods_agree_on_the_sign": "yes"}, "antipolar orthorhombic (Pbca)": {"r²SCAN+rVV10": -21.8, "r²SCAN": -18.7, "PBEsol": -18.6, "LDA": -19.9, "HSE06": -18.4, "methods_agree_on_the_sign": "yes"}, "tetragonal (P4₂/nmc)": {"r²SCAN+rVV10": 57.0, "r²SCAN": 57.3, "PBEsol": 50.1, "LDA": 46.4, "HSE06": 50.6, "methods_agree_on_the_sign": "yes"}, "non-polar orthorhombic (Pbcn)": {"r²SCAN+rVV10": 70.7, "r²SCAN": 29.1, "PBEsol": 66.9, "HSE06": 0.5, "methods_agree_on_the_sign": "too close to tell among these, but there is no value in LDA"}, "best-oriented polar": {"r²SCAN+rVV10": 0.0, "r²SCAN": 0.0, "PBEsol": 0.0, "LDA": 0.0, "HSE06": 0.0, "methods_agree_on_the_sign": "too close to tell"}}, "lowest_of_these": {"r²SCAN+rVV10": "monoclinic", "r²SCAN": "monoclinic", "PBEsol": "monoclinic", "LDA": "monoclinic", "HSE06": "monoclinic"}, "changes": {"from": "HfO2 with Mg on 3.12% of the cation sites and compensating vacancies on 1.56% of the O sites, as a (001) film at 0% biaxial strain", "the monoclinic (P2₁/c) phase's energy over that of the polar phase in the film's named orientation, in meV per formula unit": {"r²SCAN+rVV10": 3.2, "r²SCAN": 2.4, "PBEsol": 3.5, "LDA": 4.2, "HSE06": 2.8, "methods_agree_on_the_sign": "yes"}, "the antipolar orthorhombic (Pbca) phase's energy over that of the polar phase in the film's named orientation, in meV per formula unit": {"r²SCAN+rVV10": -6.9, "r²SCAN": -7.4, "PBEsol": -6.3, "LDA": -5.9, "HSE06": -7.2, "methods_agree_on_the_sign": "yes"}, "the tetragonal (P4₂/nmc) phase's energy over that of the polar phase in the film's named orientation, in meV per formula unit": {"r²SCAN+rVV10": -4.6, "r²SCAN": -3.3, "PBEsol": -5.7, "LDA": -8.4, "HSE06": -5.7, "methods_agree_on_the_sign": "yes", "note": "In the other case the tetragonal cell has lost many of its eighth bonds."}, "the non-polar orthorhombic (Pbcn) phase's energy over that of the polar phase in the film's named orientation, in meV per formula unit": {"r²SCAN+rVV10": -20.7, "r²SCAN": -21.6, "PBEsol": -19.4, "HSE06": -22.6, "methods_agree_on_the_sign": "yes among these, but there is no value in LDA", "note": "The other case's record lists a doubt on this."}, "the best-oriented polar phase's energy over that of the polar phase in the film's named orientation, in meV per formula unit": {"r²SCAN+rVV10": 0.0, "r²SCAN": 0.0, "PBEsol": 0.0, "LDA": 0.0, "HSE06": 0.0, "methods_agree_on_the_sign": "too close to tell"}, "the polar phase's gap, in eV": {"r²SCAN+rVV10": 0.02, "r²SCAN": 0.01, "PBEsol": 0.01, "LDA": 0.0, "HSE06": 0.01, "methods_agree_on_the_sign": "too close to tell"}, "the polar phase's last filled and first empty levels, in eV": {"HSE06": [0.02, 0.03]}}, "phases": {"polar orthorhombic (Pca2₁)": {"search": "PET-MAD relaxed 17 starts, of which 17 kept this phase, and r²SCAN+rVV10 refined 1.", "r²SCAN+rVV10": {"a_b_c_A": [5.171, 4.965, 5.087], "angles_deg": [89.9, 90.1, 90.0], "volume_per_cation_site_A3": 32.65, "by_element": {"Mg": {"coordination": 5.7, "bond_A": 2.1, "bader_charge_e": 1.77}, "Hf": {"coordination": 6.7, "bond_A": 2.12, "bader_charge_e": 2.73}, "O": {"coordination": 3.4, "bond_A": 2.119, "bader_charge_e": -1.37}}, "mean_anion_shifts_from_fluorite_A": {"tetragonal_along_a": 0.333, "polar_along_c": 0.282, "antipolar_along_c": 0.283}, "mean_stress_in_the_plane_GPa": -4.9, "rms_shift_from_the_pure_phase_A": 0.08}, "r²SCAN": {"a_b_c_A": [5.187, 4.977, 5.101], "angles_deg": [89.9, 90.1, 90.0]}, "PBEsol": {"a_b_c_A": [5.168, 4.965, 5.086], "angles_deg": [89.9, 90.1, 90.0]}, "LDA": {"a_b_c_A": [5.122, 4.925, 5.043], "angles_deg": [89.9, 90.1, 90.0]}, "gap_eV": {"r²SCAN+rVV10": 4.21, "r²SCAN": 4.29, "PBEsol": 3.78, "LDA": 3.73, "HSE06": 5.38}, "lowest_sites_found": [{"what": "anion vacancy", "bonded_sites": ["Hf", "Hf", "Mg"], "nearest_dopant_A": 2.0}]}, "monoclinic (P2₁/c)": {"search": "PET-MAD relaxed 20 starts, of which 20 kept this phase, and r²SCAN+rVV10 refined 4.", "r²SCAN+rVV10": {"a_b_c_A": [5.171, 4.965, 5.29], "angles_deg": [98.4, 90.0, 90.0], "volume_per_cation_site_A3": 33.58, "by_element": {"Mg": {"coordination": 5.8, "bond_A": 2.106, "bader_charge_e": 1.76}, "Hf": {"coordination": 6.6, "bond_A": 2.112, "bader_charge_e": 2.71}, "O": {"coordination": 3.4, "bond_A": 2.113, "bader_charge_e": -1.36}}, "mean_stress_in_the_plane_GPa": -5.4}, "r²SCAN": {"a_b_c_A": [5.187, 4.977, 5.317], "angles_deg": [98.5, 90.0, 90.0]}, "PBEsol": {"a_b_c_A": [5.168, 4.965, 5.302], "angles_deg": [98.7, 90.0, 90.0]}, "LDA": {"a_b_c_A": [5.122, 4.925, 5.254], "angles_deg": [98.7, 90.0, 90.0]}, "gap_eV": {"r²SCAN+rVV10": 4.47, "r²SCAN": 4.57, "PBEsol": 4.02, "LDA": 3.96, "HSE06": 5.64}, "last_filled_and_first_empty_levels'_shifts_from_the_polar_phase_eV": {"HSE06": [-0.07, 0.19]}, "lowest_sites_found": [{"what": "anion vacancy", "bonded_sites": ["Hf", "Hf", "Mg"], "nearest_dopant_A": 2.0}]}, "antipolar orthorhombic (Pbca)": {"search": "PET-MAD relaxed 19 starts, of which 19 kept this phase, and r²SCAN+rVV10 refined 2.", "r²SCAN+rVV10": {"a_b_c_A": [5.171, 4.965, 5.082], "angles_deg": [90.0, 89.8, 90.0], "volume_per_cation_site_A3": 32.61, "by_element": {"Mg": {"coordination": 5.9, "bond_A": 2.118, "bader_charge_e": 1.77}, "Hf": {"coordination": 6.8, "bond_A": 2.124, "bader_charge_e": 2.73}, "O": {"coordination": 3.4, "bond_A": 2.122, "bader_charge_e": -1.37}}, "mean_stress_in_the_plane_GPa": -3.3}, "r²SCAN": {"a_b_c_A": [5.187, 4.977, 5.095], "angles_deg": [90.0, 89.8, 90.0]}, "PBEsol": {"a_b_c_A": [5.168, 4.965, 5.081], "angles_deg": [90.0, 89.8, 90.0]}, "LDA": {"a_b_c_A": [5.122, 4.925, 5.037], "angles_deg": [90.0, 89.8, 90.0]}, "gap_eV": {"r²SCAN+rVV10": 4.3, "r²SCAN": 4.39, "PBEsol": 3.87, "LDA": 3.82, "HSE06": 5.47}, "last_filled_and_first_empty_levels'_shifts_from_the_polar_phase_eV": {"HSE06": [-0.1, -0.01]}, "lowest_sites_found": [{"what": "anion vacancy", "bonded_sites": ["Hf", "Hf", "Mg"], "nearest_dopant_A": 2.0}]}, "tetragonal (P4₂/nmc)": {"search": "PET-MAD relaxed 18 starts, of which 18 kept this phase, and r²SCAN+rVV10 refined 3.", "r²SCAN+rVV10": {"a_b_c_A": [5.171, 4.965, 5.113], "angles_deg": [88.3, 89.8, 90.0], "volume_per_cation_site_A3": 32.8, "by_element": {"Mg": {"coordination": 4.9, "bond_A": 2.073, "bader_charge_e": 1.77}, "Hf": {"coordination": 6.6, "bond_A": 2.125, "bader_charge_e": 2.73}, "O": {"coordination": 3.4, "bond_A": 2.127, "bader_charge_e": -1.37}}, "mean_stress_in_the_plane_GPa": -3.2, "rms_shift_from_the_pure_phase_A": 0.31, "share_of_Hf_and_Zr_with_eight_bonds_of_those_that_vacancies_allow": 0.29}, "r²SCAN": {"a_b_c_A": [5.187, 4.977, 5.125], "angles_deg": [88.3, 89.9, 90.0]}, "PBEsol": {"a_b_c_A": [5.168, 4.965, 5.114], "angles_deg": [88.2, 89.8, 90.0]}, "LDA": {"a_b_c_A": [5.122, 4.925, 5.071], "angles_deg": [88.1, 89.8, 90.0]}, "gap_eV": {"r²SCAN+rVV10": 4.85, "r²SCAN": 4.88, "PBEsol": 4.28, "LDA": 4.24, "HSE06": 6.0}, "last_filled_and_first_empty_levels'_shifts_from_the_polar_phase_eV": {"HSE06": [-0.1, 0.52]}, "lowest_sites_found": [{"what": "anion vacancy", "bonded_sites": ["Hf", "Hf", "Hf", "Mg"], "nearest_dopant_A": 2.1}]}, "non-polar orthorhombic (Pbcn)": {"search": "PET-MAD relaxed 17 starts, of which 17 kept this phase, and r²SCAN+rVV10 refined 1.", "r²SCAN+rVV10": {"a_b_c_A": [5.171, 4.965, 5.649], "angles_deg": [89.7, 89.6, 90.0], "volume_per_cation_site_A3": 36.25, "by_element": {"Mg": {"coordination": 4.9, "bond_A": 2.033, "bader_charge_e": 1.76}, "Hf": {"coordination": 5.8, "bond_A": 2.078, "bader_charge_e": 2.73}, "O": {"coordination": 2.9, "bond_A": 2.078, "bader_charge_e": -1.37}}, "mean_stress_in_the_plane_GPa": 0.6}, "r²SCAN": {"a_b_c_A": [5.187, 4.977, 5.684], "angles_deg": [89.7, 89.8, 90.0]}, "PBEsol": {"a_b_c_A": [5.168, 4.965, 5.656], "angles_deg": [89.7, 89.6, 90.0]}, "gap_eV": {"r²SCAN+rVV10": 4.36, "r²SCAN": 4.41, "PBEsol": 4.04, "HSE06": 5.57}, "last_filled_and_first_empty_levels'_shifts_from_the_polar_phase_eV": {"HSE06": [-0.34, -0.15]}, "lowest_sites_found": [{"what": "anion vacancy", "bonded_sites": ["Hf", "Hf", "Mg"], "nearest_dopant_A": 2.0}]}, "best-oriented polar": {"search": "PET-MAD relaxed 20 starts, of which 20 kept this phase, and r²SCAN+rVV10 refined 3.", "r²SCAN+rVV10": {"a_b_c_A": [5.171, 4.965, 5.087], "angles_deg": [89.9, 90.1, 90.0], "volume_per_cation_site_A3": 32.65, "by_element": {"Mg": {"coordination": 5.7, "bond_A": 2.1, "bader_charge_e": 1.77}, "Hf": {"coordination": 6.7, "bond_A": 2.12, "bader_charge_e": 2.73}, "O": {"coordination": 3.4, "bond_A": 2.119, "bader_charge_e": -1.37}}, "mean_stress_in_the_plane_GPa": -4.9}, "r²SCAN": {"a_b_c_A": [5.187, 4.977, 5.101], "angles_deg": [89.9, 90.1, 90.0]}, "PBEsol": {"a_b_c_A": [5.168, 4.965, 5.086], "angles_deg": [89.9, 90.1, 90.0]}, "LDA": {"a_b_c_A": [5.122, 4.925, 5.043], "angles_deg": [89.9, 90.1, 90.0]}, "gap_eV": {"r²SCAN+rVV10": 4.21, "r²SCAN": 4.29, "PBEsol": 3.78, "LDA": 3.73, "HSE06": 5.38}, "last_filled_and_first_empty_levels'_shifts_from_the_polar_phase_eV": {"HSE06": [0.0, 0.0]}}}, "r²SCAN+rVV10_structure_of_the_polar_phase": {"cell_A": [[10.341, 0.0, 0.0], [0.0, 9.93, 0.0], [-0.021, 0.021, 10.173]], "fractional_positions": {"Mg": "0.0273 0.0293 0.0124", "Hf": "0.0175 0.0092 0.4969; 0.9849 0.2390 0.2468; 0.9849 0.2381 0.7503; 0.0158 0.5126 0.0014; 0.0178 0.5051 0.4963; 0.9848 0.7434 0.2511; 0.9897 0.7337 0.7336; 0.2311 0.0103 0.2485; 0.2276 0.0092 0.7544; 0.2654 0.2402 0.9984; 0.2672 0.2388 0.4997; 0.2334 0.5100 0.2481; 0.2342 0.5065 0.7513; 0.2623 0.7471 0.9979; 0.2680 0.7420 0.4994; 0.5181 0.0109 0.9990; 0.5178 0.0098 0.4996; 0.4830 0.2399 0.2499; 0.4836 0.2381 0.7483; 0.5108 0.5055 0.0017; 0.5168 0.5085 0.5018; 0.4809 0.7415 0.2512; 0.4819 0.7417 0.7500; 0.7370 0.0123 0.2459; 0.7377 0.0104 0.7484; 0.7709 0.2375 0.9981; 0.7677 0.2400 0.4994; 0.7340 0.5050 0.2530; 0.7337 0.5078 0.7551; 0.7492 0.7360 0.0114; 0.7649 0.7405 0.5006", "O": "0.1349 0.1525 0.1279; 0.1195 0.1476 0.3756; 0.1312 0.1441 0.6239; 0.1254 0.1570 0.8725; 0.0639 0.4152 0.1814; 0.1858 0.4105 0.4301; 0.0666 0.4108 0.6802; 0.1859 0.4170 0.9362; 0.1296 0.6506 0.1232; 0.1196 0.6462 0.3741; 0.1333 0.6434 0.6214; 0.1130 0.6474 0.8716; 0.0651 0.9136 0.1913; 0.1866 0.9126 0.4332; 0.0641 0.9097 0.6775; 0.1634 0.9061 0.9268; 0.3834 0.1035 0.1232; 0.3696 0.1031 0.3744; 0.3816 0.1024 0.6247; 0.3700 0.1007 0.8749; 0.3171 0.3402 0.1818; 0.4362 0.3371 0.4339; 0.3165 0.3379 0.6817; 0.4349 0.3369 0.9289; 0.3794 0.6052 0.1253; 0.3685 0.6033 0.3755; 0.3824 0.6035 0.6258; 0.3642 0.6065 0.8760; 0.3163 0.8408 0.1793; 0.4355 0.8386 0.4316; 0.3140 0.8382 0.6832; 0.4330 0.8415 0.9312; 0.6319 0.1470 0.1233; 0.6205 0.1457 0.3732; 0.6318 0.1466 0.6237; 0.6206 0.1457 0.8740; 0.5647 0.4106 0.1834; 0.6848 0.4112 0.4333; 0.5674 0.4122 0.6853; 0.6867 0.4157 0.9362; 0.6262 0.6421 0.1303; 0.6177 0.6464 0.3774; 0.6336 0.6456 0.6290; 0.6115 0.6445 0.8793; 0.5704 0.9072 0.1763; 0.6860 0.9110 0.4292; 0.5676 0.9108 0.6812; 0.6954 0.9104 0.9307; 0.8819 0.1068 0.1234; 0.8701 0.1027 0.3734; 0.8822 0.1036 0.6222; 0.8716 0.1033 0.8724; 0.8163 0.3388 0.1806; 0.9343 0.3372 0.4297; 0.8147 0.3389 0.6814; 0.9310 0.3486 0.9245; 0.8776 0.6041 0.1250; 0.8677 0.6037 0.3758; 0.8826 0.5988 0.6248; 0.8689 0.6390 0.8788; 0.8195 0.8410 0.1736; 0.9350 0.8355 0.4348; 0.8199 0.8383 0.6841"}}, "notes_on_the_results": {"doubts": ["The cell that is listed as tetragonal is so only on average. It has distorted with the cell's own period, and only 29% of the Hf and Zr that could have eight bonds keep them. An undistorted tetragonal phase would lie higher.", "In LDA, the Pbcn phase relaxed to a structure nearer to the monoclinic phase. It ended 0.14 Å rms from the pure monoclinic phase, with 0 atoms over 0.7 Å from its sites, and 20% of the way to the tetragonal phase."]}, "run_times": ["one phase's search with PET-MAD, and its r²SCAN+rVV10 relaxations in our DFT code, 5 runs (95 atoms): 520 to 981 s each on 4 vCPUs (AMD EPYC).", "one phase's search with PET-MAD, and its r²SCAN+rVV10 relaxations in our DFT code, 5 runs (95 atoms): 533 to 1,106 s each on 8 vCPUs (AMD EPYC).", "tighter r²SCAN+rVV10 relaxations of the phases in our DFT code, 7 runs (95 atoms): 46 to 122 s each on 8 vCPUs (AMD EPYC, Intel Xeon).", "one phase's r²SCAN+rVV10 relaxations in our DFT code as a clamped film, with starts and steps from PET-MAD, 6 runs (95 atoms): 124 to 386 s each on 8 vCPUs (AMD EPYC, Intel Xeon).", "r²SCAN+rVV10 single points in our DFT code, with a search for lower electronic states and Bader charges (95 atoms): 6,253 s on 8 vCPUs (Intel Xeon).", "the phases, bands and saddle relaxed again in r²SCAN, in our DFT code, with steps from PET-MAD (95 atoms): 5,787 s on 8 vCPUs (Intel Xeon).", "tighter r²SCAN relaxations of the phases in our DFT code (95 atoms): 385 s on 8 vCPUs (AMD EPYC).", "r²SCAN single points in our DFT code, with a search for lower electronic states (95 atoms): 1,128 s on 8 vCPUs (AMD EPYC).", "the phases, bands and saddle relaxed again in PBEsol, in our DFT code, with steps from PET-MAD (95 atoms): 4,654 s on 8 vCPUs (Intel Xeon).", "tighter PBEsol relaxations of the phases in our DFT code (95 atoms): 360 s on 8 vCPUs (AMD EPYC).", "PBEsol single points in our DFT code, with a search for lower electronic states (95 atoms): 228 s on 8 vCPUs (AMD EPYC).", "the phases, bands and saddle relaxed again in LDA, in our DFT code, with steps from PET-MAD (95 atoms): 3,011 s on 8 vCPUs (Intel Xeon).", "tighter LDA relaxations of the phases in our DFT code (95 atoms): 196 s on 8 vCPUs (AMD EPYC).", "LDA single points in our DFT code, with a search for lower electronic states (95 atoms): 215 s on 8 vCPUs (AMD EPYC).", "HSE06 single points in our DFT code, with a search for lower electronic states (95 atoms): 3,322 s on 16 vCPUs (AMD EPYC)."]}